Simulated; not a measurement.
{"formula": "Na4MgGe2Se6", "space_group": "C2", "property": "surface energy and band edges", "of": {"face": "(1 1 -1)", "terminations": ["Se, with Na at 0.76 Å beneath it as cut", "Se, with Na at 0.80 Å beneath it as cut"]}, "method": {"name": "r²SCAN on a slab", "program": "dft"}, "notes": ["The cut parts a slightly buckled plane of atoms, and a face that ends in the whole plane can have very different values.", "The cut breaks 13.5 Na–Se (2.97 to 3.14 Å) and 3.4 Mg–Se (2.82 to 2.83 Å) bonds per nm², for the two new faces together.", "The slab's two sides differ, so its energy and stress are their means, and any pair of numbers is in the order of the terminations.", "The slab is bare and stoichiometric. A learned potential (PET-OMat) chose its cut.", "The remaining notes are on the crystal's structure and ground state.", "The gap in r²SCAN is typically 20 to 30% too narrow, by our tests."], "caution": "Some of these results are doubtful; see the notes after them.", "values": {"mean_surface_energy_J_per_m2": null, "ionisation_energy_eV": null, "electron_affinity_eV": null}, "structure": {"cell": {"a": 7.74, "b": 11.987, "c": 7.103, "beta": 106.85}, "sites": [["Na", "2a", 0, 0, 0], ["Na", "2a", 0, 0.3093, 0], ["Na", "2a", 0, 0.6753, 0], ["Na", "2b", 0, 0.8465, 0.5], ["Mg", "2b", 0, 0.485, 0.5], ["Ge", "4c", 0.1627, 0.1617, 0.5562], ["Se", "4c", 0.2255, 0.504, 0.2507], ["Se", "4c", 0.2292, 0.6507, 0.7207], ["Se", "4c", 0.2326, 0.3313, 0.7354]], "relaxed_in": "r²SCAN", "starting_structure": "a calculated one from the Materials Project", "slab": {"atoms": 39, "thickness_A": 16.0, "surface_cell": {"a": 7.13, "b": 8.86, "gamma": 69.6}}}, "ground_state": {"method": "r²SCAN", "program": "dft", "energy_above_hull_meV_per_atom": 0, "magnetic_order": "none"}, "notes_on_the_results": {"notes": ["As cut, the slab has an electric field inside, from a polar cut or from charge that passes between its sides, and it wasn't relaxed. Another termination of this face needn't have one. Such a field tilts a slab's levels, and makes its energy depend on its thickness. So its figures are unreliable, and none is given as a value."], "on_the_method": {"known_error": "None applies, since it gives no value."}}, "run_times": {"this_property": ["The learned potential PET-OMat, first guess at the structure, which DFT may not use (13 atoms): 10 s on 4 vCPUs (AMD EPYC).", "The learned potential PET-OMat, screening and relaxations of candidate slabs, 5 runs (at most 128 atoms): from 85 s (1 face) to 6.7 min (15 faces) on 16 vCPUs (AMD EPYC), summing to 14 min.", "r²SCAN single point, 18 runs: from 19 s (26 atoms, 36 k-points) to 11 min (130 atoms, 24 k-points, cell with vacuum) on 16 vCPUs (AMD EPYC), summing to 36 min.", "r²SCAN single point, 6 runs: from 18 s (13 atoms, 36 k-points) to 42 s (26 atoms, 24 k-points) on 4 vCPUs (AMD EPYC), summing to 2.9 min.", "r²SCAN relaxation in a fixed cell, 2 runs (6 k-points, cell with vacuum, 5 steps): 62 s (52 atoms) and 1.7 min (78 atoms) on 16 vCPUs.", "r²SCAN single point with band energies (78 atoms, 6 k-points, bands at 14 k-points, cell with vacuum): 2.6 min on 16 vCPUs (AMD EPYC).", "r²SCAN single point with band energies, 2 runs (13 atoms, bands at 1 k-point): 13 s (3×3×3 k-mesh) and 20 s (30 k-points) on 4 vCPUs.", "HSE06 single point with band energies (13 atoms, 30 k-points, bands at 5 k-points): 56 s on 16 vCPUs (AMD EPYC).", "HSE06 single point (52 atoms, 4 k-points, cell with vacuum): 2.4 min on 16 vCPUs (AMD EPYC).", "Together these used 16 vCPU-hours.", "These runs were for 7 cuts of its faces together."]}}